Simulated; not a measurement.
{"formula": "Li2CdGe", "space_group": "Fm-3m", "property": "optical response and colour of a metal", "method": {"name": "r²SCAN", "program": "dft", "known_error": "In our tests on 21 metals, its reflectance near 633 nm missed the measured one by 4 percentage points in the median, but by 19 to 28 in copper, TiN and AuAl₂, and in an earlier test by 38 in VN."}, "notes": ["The spectrum is that of independent particles, without local fields or spin–orbit coupling. The free electrons' damping isn't calculated, but taken as 0.1 eV. The transitions between bands are smeared by 0.1 eV, and their lifetimes, which would smooth peaks and dips, are left out.", "A reflectance is a flat surface's at normal incidence, and the colour is that of its mirror reflection in daylight. They and ε are means over polarisations. The film is free-standing and has that mean ε, and the sunlight is AM1.5G. The sphere is far smaller than the wavelength, and a value for a range is a mean over photon energy.", "The lowest plasmon is taken as the first energy at which ε₁ rises through zero with an ε₂ under 2, or under 5 if that zero is sharp. The strongest peak of energy loss can lie far higher. Over 8 eV ε₁ often grazes zero, so the plasmon can be many eV wide, and another zero could have counted. Its energy hasn't been tested against measurement.", "The remaining notes are on the crystal's structure and ground state.", "A real form can lie above another if it is made at high pressure or temperature. DFT can also misrank two forms, as r²SCAN puts rutile above anatase, and hcp Co above bcc."], "structure": {"cell": {"a": 6.382}, "sites": [["Li", "8c", 0.25, 0.25, 0.25], ["Cd", "4a", 0, 0, 0], ["Ge", "4b", 0.5, 0.5, 0.5]], "relaxed_in": "r²SCAN", "starting_structure": "a calculated one from the Materials Project"}, "values": {"unscreened_plasma_energy_of_free_electrons_eV": 6.43, "lowest_plasmon_eV": 11.47, "interband_onset_eV": null, "reflectance_percent": {"450 nm": 76, "550 nm": 75, "633 nm": 61, "650 nm": 58}, "permittivity_at_633_nm": {"ε1": 24, "ε2": 43}, "interband_ε2": {"0.5 eV": 29, "0.75 eV": 6.7, "1 eV": 3.3, "1.25 eV": 3.3, "1.5 eV": 12, "2 eV": 51, "3 eV": 10, "5 eV": 4.4}, "colour_CIELAB": {"L*": 88, "a*": -5, "b*": -3, "C*": 6}, "sunlight_absorbed_by_an_opaque_piece_percent": 33, "daylight_through_a_10_nm_film_percent": 8, "absorption_of_a_small_sphere_in_water_um2_per_um3": {"400 to 700 nm": 7.5, "700 to 1350 nm": 7.0}, "mean_interband_ε2_from_800_to_2500_nm": 7.7}, "ground_state": {"method": "r²SCAN", "program": "dft", "energy_above_hull_meV_per_atom": 77, "magnetic_order": "none"}, "notes_on_the_results": {"notes": ["The mean ε₁ first rises through zero at 1.28 eV, but with an ε₂ of 6.0 that is too damped to count as a plasmon. The lowest zero that is sharp, or has little loss, is the plasmon at 11.47 eV.", "Up to 8 eV, the mean ε₂ of the transitions between bands has a local peak of 61 at 2.1 eV. It is already over 1 at 0.3 eV, the lowest energy that is looked at, so no onset is given. A clear window, in which it stays under 1 just above the plasmon, is looked for only where the plasmon lies under 5 eV.", "Between 0.5 and 5 eV, a small sphere of it in water absorbs with its most prominent peak at 1.24 eV, where its cross-section for each volume is 25 μm² per μm³ and ε is −3.6 + 5.2i. By 5 eV that cross-section has risen further, to 120. The sphere's plasmon needs ε₁ near −3.5 and a small ε₂.", "The remaining notes are on the crystal's structure and ground state.", "The crystal lies 77 meV per atom above another structure of this formula, one built by analogy with a form of Li₂ZnGe, in space group P-3m1."]}, "run_times": {"this_property": ["r²SCAN single point with independent-particle optics (4 atoms, 1,024 k-points, 21 empty bands): 39 s on 4 vCPUs (AMD EPYC)."]}}